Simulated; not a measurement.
{"fragment": "CH3N(CH2)NH2", "formula": "C2H7N2", "face": "W(110)", "about": "Part of a network of reactions for the thermal atomic layer deposition of W on itself. The slab was cut from the crystal at rev-vdW-DF2's lattice (a = 3.172 Å), and is 6.7 Å thick, with its lowest 50% of atoms held. In rev-vdW-DF2's tests of this slab with Cl, CO and an adatom, a finer k-mesh than the energies' moved an energy of adsorption by up to 0.04 eV (2.1%), a wider cell (where the site was the same) by 0.010 eV (0.5%), and more held layers by 0.02 eV (0.8%), where the percentages are of those energies' mean size.", "method": "Plane-wave PAW DFT. rev-vdW-DF2 made the structures and vibrations, from starts that learned potentials proposed, and r²SCAN+rVV10, optB88-vdW and RPBE are single points on those structures. optB88-vdW is close kin to rev-vdW-DF2, so their agreement shows little, and RPBE has no dispersion, so it binds large fragments too weakly. A star marks what is adsorbed. Each fragment is alone in its cell on a clean face, where a film that grows is crowded and rough. Energies are electronic, with no zero-point energy unless they say so. The slab is W64, with its lowest 32 atoms held, in a cell of 1.14 nm² by 25 Å, with a dipole correction. Its k-mesh is 3×3 for structures and 3×3 for energies, which are extrapolated from a Gaussian smearing of 0.2 eV. Each energy had a search for lower electronic states. rev-vdW-DF2's also tested for a magnet, and the other methods have spin only where it found one. Free molecules and solids were relaxed in rev-vdW-DF2 too, in cells and meshes of their own, and each method has one cutoff for them and the slab. Atoms count as bonded within 1.22 times the sum of their covalent radii plus 0.1 Å, and hollows of different stacking aren't told apart. Wavenumbers are with the slab held still, so by the reduced mass the stretch of a bond to one of its atoms is too low, by up to about half where that atom is much the lighter.", "search": "The learned potential PET-MAD relaxed 112 starts, which were made by docking it at random sites. It then tried 64 changes to the lowest. Another learned potential relaxed 144 more starts. DFT relaxed 4 of the proposed structures.", "known_errors": ["Against 9 binding energies of H, O and small molecules on Ru, Rh and Ir, derived from measurements, the mean absolute error was 0.33 eV (29% of the mean size) in rev-vdW-DF2, 0.49 (43%) in r²SCAN+rVV10, 0.33 (29%) in optB88-vdW and 0.29 (25%) in RPBE. In rev-vdW-DF2, all of them were too strong. RPBE's error is mostly that of NH₃ and two alkanes, which it binds too weakly or not at all. In rev-vdW-DF2, 7 differences between them of over 0.2 eV (0.61 on average) were 25% off, and 100% had the right sign. So rev-vdW-DF2 missed our pass mark (0.2 eV and 25%, with differences under 50% off and 85% right in sign). Trends between faces are barely tested. No measured case had a halogen, a precursor or a large ligand, or was on Mo or a compound.", "A random 75 early fragments were searched again, about three times as hard and from another seed. In rev-vdW-DF2 that found a state over 0.1 eV lower (3% of a mean formation energy) in 6 of them, by at most 0.8 eV. The larger ones among them had had about 50 to 65 starts on PET-MAD, where later ones have 112."], "formation_energy_eV": {"reaction": "2 CH4(g) + 2 NH3(g) → CH3N(CH2)NH2* + 3.5 H2(g)", "rev-vdW-DF2": 1.37, "r²SCAN+rVV10": 1.45, "optB88-vdW": 1.43, "RPBE": 3.13, "range": "1.76 eV, 95% of their mean size (0.08 eV without RPBE)", "signs": "agree"}, "in_rev-vdW-DF2": {"bonded": "C to 2 W; H to 1 W; N to 1 W (×2)", "bonds_to_the_slab_Å": {"C1–W(s)": [2.29, 2.42], "H2–W(s)": [2.13], "N4–W(s)": [2.28], "N9–W(s)": [2.27]}, "own_bonds_Å": {"C1–N4": 1.5, "N4–C5": 1.48, "N4–N9": 1.46}, "bader_charge_e": -0.46, "bader_charges_e": {"C1": -0.17, "N4": -0.7, "C5": 0.28, "N9": -0.74}, "work_function_eV": {"clean": 5.02, "with_it": 3.73}, "d_band_centre_of_the_bonded_atoms_when_clean_eV": 0.0, "largest_move_of_a_slab_atom_Å": 0.1, "wavenumbers_cm-1": "124 142 190 227 268 317 330 402 467 510 545 597 759 880 998 1050 1090 1100 1176 1202 1264 1351 1386 1419 1438 1541 2550 2837 2908 3007 3036 3223 3327", "poses_and_their_eV_above_it_on_the_structures_mesh": [["C to 2 W; H to 1 W; N to 1 W (×2)", 0.0], ["C to 1 W; N to 1 W (×2)", 0.15]], "structure_Å": "C1 0.00 0.00 1.85; H2 -1.06 0.32 2.10; H3 0.57 0.54 2.64; N4 0.02 -1.48 2.13; C5 -0.72 -1.88 3.34; H6 -0.27 -1.41 4.24; H7 -0.70 -2.97 3.43; H8 -1.76 -1.55 3.22; N9 1.42 -1.89 2.21; H10 1.94 -1.28 2.87; H11 1.44 -2.86 2.56; W(s) -1.49 0.58 0.04; W(s) 1.26 0.56 0.03; W(s) -0.60 -2.09 0.02; W(s) 2.21 -2.08 0.09"}, "run_times": ["a search for a fragment's poses with the learned potential PET-MAD (75 atoms): 328 s on 16 vCPUs (AMD EPYC).", "relaxations with a learned potential, and not DFT (75 atoms): 31 s on one shared H100.", "rev-vdW-DF2 relaxation of a slab, 5 runs (64 to 75 atoms): 78 to 504 s each on 16 vCPUs (AMD EPYC, Intel Xeon).", "rev-vdW-DF2 single point on a slab, with a search for lower electronic states, 3 runs (64 to 75 atoms): 122 to 334 s each on 16 vCPUs (AMD EPYC, Intel Xeon).", "r²SCAN+rVV10 single point on a slab, with a search for lower electronic states, 2 runs (64 to 75 atoms): 151 to 544 s each on 16 vCPUs (AMD EPYC, Intel Xeon).", "optB88-vdW single point on a slab, with a search for lower electronic states, 2 runs (64 to 75 atoms): 45 to 98 s each on 16 vCPUs (AMD EPYC, Intel Xeon).", "RPBE single point on a slab, with a search for lower electronic states, 2 runs (64 to 75 atoms): 29 to 37 s each on 16 vCPUs (AMD EPYC).", "rev-vdW-DF2 force constants of an adsorbate by finite differences in the DFT code, 2 runs (75 atoms): 1,488 to 1,775 s each on 16 vCPUs (Intel Xeon)."]}